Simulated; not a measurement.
{"formula": "BaPbCd2F8", "space_group": "I-4m2", "property": "refractive index and optical absorption", "method": {"name": "r²SCAN by independent particles, moved to HSE06's gap, without excitons, local fields, phonons or spin–orbit coupling", "program": "dft", "known_error": "In our tests on 54 crystals with direct gaps over 1.2 eV, it missed the refractive index measured below the gap by 3% on average, while Abbe numbers were about a quarter too high, and absorption near the edge was often only half the measured."}, "notes": ["The onsets rest on HSE06's gap, which is too narrow in such halides, and leave out excitons, which lower a real edge and so take back part of that error. In our tests on five, that gap lay from 1.5 eV under the measured edge of absorption to 0.3 above it.", "In our tests on five halides of Tl or Pb, HSE06's gap with the coupling was 0.4 to 1.0 eV narrower than the measured one.", "Coordinates of k are in the reciprocal axes of the conventional cell.", "The remaining notes are on the crystal's structure and ground state.", "Without spin–orbit coupling, the gap in r²SCAN of a halide of Tl or Pb is typically about 10% too narrow."], "caution": "Some of these results are doubtful; see the notes after them.", "structure": {"cell": {"a": 5.772, "c": 11.221}, "sites": [["Ba", "2a", 0, 0, 0], ["Pb", "2c", 0, 0.5, 0.25], ["Cd", "2b", 0, 0, 0.5], ["Cd", "2d", 0, 0.5, 0.75], ["F", "16j", 0.2228, 0.2437, 0.6278]], "relaxed_in": "r²SCAN", "starting_structure": "a calculated one from the Alexandria database"}, "values": {"refractive_index_at_long_wavelengths": 1.65, "electronic_permittivity": 2.73, "refractive_index_at_589_nm": 1.67, "birefringence_at_long_wavelengths": 0.007, "birefringence_at_589_nm": 0.008, "abbe_number": 47, "onset_of_direct_absorption_at_1_per_μm_eV": 5.95, "onset_above_band_gap_eV": 0.63, "onset_of_direct_absorption_at_10_per_μm_eV": 5.95, "direct_absorption_at_589_nm_per_μm": 0, "efficiency_of_an_ideal_solar_cell_0.5_μm_thick_by_direct_absorption_percent": 0.0}, "ground_state": {"method": "r²SCAN", "program": "dft", "energy_above_hull_meV_per_atom": 45, "magnetic_order": "none"}, "notes_on_the_results": {"notes": ["Every transition is moved up by 1.02 eV, which makes the least direct gap 5.95 eV, as in HSE06. The band gap in HSE06 is 5.32 eV, and without phonons nothing is absorbed between the two.", "The transition across r²SCAN's least direct gap, at a point near k = (0.39, 0.05, 0.03), is allowed: its Kane energy 2|p|²/m is 1.31 eV, as a mean over polarisations (2.0 across c and 0.02 along c).", "Up to 13 eV, the mean ε₂, smoothed by 0.1 eV, has 5 peaks, of which the lowest in energy and the most prominent are 2.5 at 6.1 eV, 2.4 at 7.5 eV, 2.6 at 8.7 eV and 1.9 at 11.9 eV.", "Spin–orbit coupling, which is left out, narrows the least direct gap by 0.12 eV, and may move the onsets by as much."]}, "run_times": {"this_property": ["HSE06 single point with band energies (12 atoms, 32 k-points, bands at 4 k-points): 12 s on 16 vCPUs (AMD EPYC).", "r²SCAN single point with independent-particle optics (12 atoms, 5×5×5 k-mesh, 105 bands, k·p interpolation between the k-points): 67 s on 4 vCPUs (Intel Xeon).", "r²SCAN single point with independent-particle optics (12 atoms, 5×5×5 k-mesh, 1 k-point for the optics, 30 empty bands): 28 s on 4 vCPUs (Intel Xeon).", "Together these used 9.5 vCPU-minutes."]}}